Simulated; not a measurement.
{"formula": "ZrSb", "space_group": "P6_3/mmc", "property": "orbital make-up of the electronic states", "method": {"name": "r²SCAN+rVV10, with Löwdin's projections of the states", "program": "our DFT code", "known_error": "In our tests on 61 crystals, our DFT code and VASP agreed within 0.05 eV on a centre and 1 point on a share nine times in ten, but another choice of orbitals often changes a share by 10 to 60% of itself, and typically moves a centre by 0.1 eV, or by 0.3 for an early metal's d and 0.7 for a metal's p."}, "notes": ["Our DFT code projects the states on free atoms' orbitals, made orthogonal by Löwdin's method, and our own script averages over energy, so counts and shares are approximate.", "A shell's centre is the mean energy of the middle 80% of its filled states, over all its element's atoms, and its marks are the means around their 10% and 90% points. Its count includes its share of the bonds, so a formally empty shell has one too.", "Energies are from the Fermi level, and states are counted down to −17 eV. A shell may have gaps between its marks, so its centre is a mean and needn't be a level. Weight in a distant band can pull a mark far out, and the centre too.", "Densities of states are of both spins, and are converged to about 5%, except beside narrow peaks and in dips. Those at the Fermi level are averaged over about 0.1 eV, so beside a steep edge they take in its tail.", "The rest of the states lies in shells that aren't named, such as most elements' outer s, or in no orbital, as between the atoms. Most metals' empty p shells aren't projected on, so their neighbours' counts and shares take in part of that weight.", "These states are calculated without spin–orbit coupling, which would split Sb 5p."], "values": {"filled_shells": {"Zr 4d": {"electrons_per_atom": 3.1, "centre_eV": -2.52, "lower_mark_eV": null, "upper_mark_eV": -0.4}, "Sb 5s": {"electrons_per_atom": 1.5, "centre_eV": -9.98, "lower_mark_eV": -10.7, "upper_mark_eV": -8.7}, "Sb 5p": {"electrons_per_atom": 3.7, "centre_eV": -3.27, "lower_mark_eV": -4.8, "upper_mark_eV": -2.0}}, "states_at_the_fermi_level_per_eV_per_atom": 0.65, "mean_states_per_eV_per_atom_in_ranges_from_the_fermi_level": {"−1.5 to 0 eV": 0.36, "−0.3 to 0 eV": 0.53, "0 to 0.3 eV": 0.72, "0 to 1.5 eV": 0.91}, "shares_at_the_fermi_level_percent": {"Zr 4d": 90, "Sb 5p": 4, "the rest": 6}, "states_at_the_fermi_level_per_eV_per_atom_of_its_element": {"Zr 4d": 1.17, "Sb 5s": 0.003, "Sb 5p": 0.055}}, "structure": {"cell": {"a": 4.148, "c": 6.785}, "sites": [["Zr", "2a", 0, 0, 0], ["Sb", "2c", "1/3", "2/3", 0.25]], "relaxed_in": "r²SCAN+rVV10", "starting_structure": "a calculated one from the Alexandria database"}, "ground_state": {"method": "r²SCAN+rVV10", "program": "our DFT code", "energy_above_hull_meV_per_atom": 33, "magnetic_order": "none"}, "notes_on_the_results": {"notes": ["Part of Zr 4d lies far down, among the s bands, which pull its lower mark down to −6.5 eV, so that isn't given as a value.", "Within 1.5 eV of the Fermi level the density of states, per eV and atom and averaged over about 0.1 eV, is highest (1.56) at the upper end of that range. Within 1.5 eV of the Fermi level it is lowest (0.17) at the lower end of that range.", "The remaining notes are on the crystal's structure and ground state.", "The crystal lies 33 meV per atom above another structure of this formula, one from the Materials Project in space group Cmcm."]}, "run_times": {"this_property": ["Our DFT code, r²SCAN+rVV10 single point with density of states (4 atoms, 600 k-points, 3,240-point k-mesh for the density of states): 31 s on 4 vCPUs (Intel Xeon)."]}}